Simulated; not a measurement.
{"formula": "C14H18MgO6", "space_group": "P2_1/c", "property": "Bader charges", "method": {"name": "r²SCAN+rVV10, with Bader's analysis of the density", "program": "our DFT code", "known_error": "In our tests on over 100 crystals, our DFT code's and VASP's mean charges of an element differed by 0.01 e in the median, and by about 0.3 e at most, in perchlorates, where our DFT code's match a calculation with all the electrons."}, "notes": ["Sites are numbered by element in the order of the structure's list, and are given only where an element's atoms differ by 0.05 e or more.", "A Bader charge is not an oxidation state: in a salt it's usually smaller, and in an alloy it also counts how the atoms share the space.", "Our own script averages the atoms' charges, and gives any maximum of the density on a bond between two like atoms of a non-metal or metalloid to those atoms.", "The remaining notes are on the crystal's structure and ground state.", "The gap in r²SCAN+rVV10 is typically 20 to 30% too narrow, by our tests."], "caution": "The crystal's structure or ground state is in some doubt; see the notes after the results.", "values": {"mean_charges_e": {"Mg": 1.78, "H": 0.05, "C": 0.36, "O": -1.28}, "charges_of_unlike_sites_e": {"H1": 0.06, "H2": 0.03, "H3": 0.06, "H4": 0.08, "H5": 0.04, "H6": 0.04, "H7": 0.03, "H8": 0.02, "H9": 0.07, "C1": 0.93, "C2": -0.08, "C3": 0.91, "C4": -0.03, "C5": 0.9, "C6": -0.06, "C7": -0.05}, "mean_basin_volumes_Å3": {"Mg": 4.6, "H": 6.3, "C": 8.7, "O": 15.9}}, "structure": {"cell": {"a": 7.63, "b": 12.396, "c": 7.253, "beta": 101.64}, "sites": [["Mg", "2a", 0, 0, 0], ["H", "4e", 0.1284, 0.3018, 1.1271], ["H", "4e", 0.3002, 0.12, 0.5553], ["H", "4e", 0.2502, 0.2535, 0.469], ["H", "4e", 0.3098, 0.5938, 0.8124], ["H", "4e", 0.4147, 0.657, 0.6473], ["H", "4e", 0.4518, -0.02, 0.6639], ["H", "4e", 0.4701, 0.6613, 0.1657], ["H", "4e", 0.4173, 0.7209, 0.866], ["H", "4e", 0.4605, 0.0842, 0.1238], ["C", "4e", 0.0659, 0.1315, 0.3457], ["C", "4e", 0.1191, 0.6677, 0.2005], ["C", "4e", 0.1579, 0.7213, 0.6709], ["C", "4e", 0.1936, 0.1785, 0.511], ["C", "4e", 0.2532, 0.5903, 0.2855], ["C", "4e", 0.337, 0.6722, 0.7561], ["C", "4e", 0.4396, 0.5926, 0.2459], ["O", "4e", 0.0393, 0.6572, 0.5922], ["O", "4e", 0.1248, 0.0582, 0.2572], ["O", "4e", 0.2199, 0.5112, 0.3801]], "relaxed_in": "r²SCAN+rVV10", "starting_structure": "a measured one from the Crystallography Open Database"}, "ground_state": {"method": "r²SCAN+rVV10", "program": "our DFT code", "energy_above_hull_meV_per_atom": 167, "magnetic_order": "none"}, "notes_on_the_results": {"notes": ["The remaining notes are on the crystal's structure and ground state.", "The crystal's relaxation moved far from the starting structure.", "Its volume ends 14% smaller and its cell's c ends 13% shorter than in the measured structure from which it began. The calculation leaves out thermal and zero-point expansion."]}, "run_times": {"this_property": ["Our DFT code, r²SCAN+rVV10 single point with Bader charges (78 atoms, 60 k-points): 44 s on 16 vCPUs (AMD EPYC)."]}}